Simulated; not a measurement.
{"formula": "K3Sr2BiO6", "space_group": "C2/m", "property": "relaxed structure and formation energy", "method": {"name": "r²SCAN", "program": "dft", "known_error": "On oxides and halides in our tests, it missed measured formation enthalpies by 0.07 eV per atom and volumes by 1% on average. Its competing phases and elements may have used any of our builds. Put on one zero, their energies agreed within 0.13 meV per atom in nine of ten, but about one magnetic run in fifty ended in another state."}, "notes": ["A learned potential took the relaxation's first steps, and DFT finished it. No distortion of lower symmetry was looked for, except any that an order of spins or orbitals brings, so the crystal may be unstable against one.", "The values with spin–orbit coupling rest on a further run, with no atom moved. All the others leave it out. In our tests on four compounds of Pb, formation energies lay 0.12 eV per atom below measured enthalpies on average without the coupling, and 0.03 below with it.", "The hull is built from a list of measured and predicted phases of these elements, in the same method. Most of those were relaxed by a learned potential and then loosely by DFT, which in a few left the potential's cell as it was.", "Without spin–orbit coupling, which lowers free atoms of Tl, Pb, Bi and Po, the cohesive energy is too high.", "A label such as K1 counts that element's sites, in the structure's order.", "The formation energy is relative to bcc K, fcc Sr (ferromagnetic in r²SCAN, unlike the real metal; the moments lower that metal by about 8 meV per Sr atom), rhombohedral Bi and O₂ molecules.", "Our list of phases has no other structure of this formula, so none was compared.", "The gap in r²SCAN is typically 20 to 30% too narrow, by our tests."], "structure": {"cell": {"a": 6.218, "b": 10.76, "c": 6.535, "beta": 108.7}, "sites": [["K", "2a", 0, 0, 0], ["K", "4g", 0, 0.3344, 0], ["Sr", "4h", 0, 0.1668, 0.5], ["Bi", "2d", 0, 0.5, 0.5], ["O", "4i", 0.2765, 0, 0.6941], ["O", "8j", 0.2102, 0.3553, 0.696]], "relaxed_in": "r²SCAN", "before_relaxation": {"source": "a guess, made by putting other elements into another crystal's structure, and relaxing or resizing it with learned potentials", "space_group": "C2/m", "cell": {"a": 6.207, "b": 10.748, "c": 6.546, "beta": 108.6}, "sites": [["K", "2a", 0, 0, 0], ["K", "4g", 0, 0.3349, 0], ["Sr", "4h", 0, 0.1669, 0.5], ["Bi", "2d", 0, 0.5, 0.5], ["O", "4i", 0.2748, 0, 0.6932], ["O", "8j", 0.2102, 0.355, 0.6962]]}}, "values": {"formation_energy_eV_per_atom": -1.994, "energy_above_hull_meV_per_atom": 0, "cohesive_energy_eV_per_atom": 4.12, "band_gap_eV": 2.08, "gap_is_direct": false, "least_direct_gap_eV": 2.11, "density_g_per_cm3": 4.79, "volume_Å3_per_atom": 17.26, "magnetic_order": "none", "formation_energy_with_spin_orbit_eV_per_atom": -1.956, "band_gap_with_spin_orbit_eV": 2.1, "least_direct_gap_with_spin_orbit_eV": 2.14, "dimensions_of_bonding": 3, "is_polar": false, "nearest_neighbours_Å": {"Bi–O": 2.16, "Sr–O": 2.53, "K–O": 2.71}, "neighbours": {"K1": "6 O (4 at 2.71 and 2 at 3.03 Å) [KO₆ octahedron, uneven bonds, angles 70 to 110°]", "K2": "6 O (4 at 2.71 and 2 at 3.01 Å) [KO₆ octahedron, uneven bonds, angles 70 to 103°]", "Sr": "6 O at 2.53 Å [SrO₆ octahedron, angles 73 to 99°]", "Bi": "6 O (2 at 2.16 and 4 at 2.17 Å) [BiO₆ octahedron]", "O1": "1 Bi at 2.16 Å, 2 Sr at 2.53 Å and 3 K (2 at 2.71 and 1 at 3.03 Å)", "O2": "1 Bi at 2.17 Å, 2 Sr at 2.53 Å and 3 K (2 at 2.71 and 1 at 3.01 Å)"}, "shortest_distances_of_other_pairs_Å": {"K–K": 3.56, "Sr–Bi": 3.59, "Sr–Sr": 3.59, "K–Sr": 3.72, "K–Bi": 3.72}, "lowest_mixture_of_other_formulas": [{"formula": "K3BiO4", "space_group": "P-1", "share_of_atoms": 0.667, "formation_energy_eV_per_atom": -1.434, "structure_is_from": "the Materials Project"}, {"formula": "SrO", "space_group": "Fm-3m", "share_of_atoms": 0.333, "formation_energy_eV_per_atom": -2.976, "structure_is_from": "the Materials Project"}], "energy_above_that_mixture_meV_per_atom": -47}, "notes_on_the_results": {"notes": ["Through its 6 O, Sr shares edges with 3 Sr and 3 Bi. Through its 6 O, Bi shares edges with 6 Sr. That count leaves out K.", "The relaxed crystal is itself among the listed phases, one built by analogy with a form of K₃Ca₂BiO₆.", "No moments survive from a start with parallel spins.", "The band gap is indirect, from a point near k = (0.11, 1, 0.25) to Γ. The least direct gap lies at Γ. Here k is in the reciprocal axes of the conventional cell."]}, "run_times": {"relaxation_and_ground_state": ["The learned potential PET-MAD, first guess at the structure, which DFT may not use (12 atoms): 12 s on 4 vCPUs (AMD EPYC).", "r²SCAN single point, 3 runs (12 atoms): from 8 s (30 k-points) to 33 s (192 k-points) on 4 vCPUs, summing to 65 s.", "r²SCAN relaxation (12 atoms, 45 k-points, 4 steps): 24 s on 4 vCPUs (Intel Xeon).", "r²SCAN single point with band energies (12 atoms, 45 k-points, bands at 84 k-points): 6 s on 16 vCPUs (AMD EPYC).", "r²SCAN single point with band energies (12 atoms, 45 k-points, bands at 31 k-points): 14 s on 4 vCPUs (Intel Xeon).", "r²SCAN+SOC single point with band energies (12 atoms, 30 k-points, bands at 11 k-points): 7 s on 16 vCPUs (AMD EPYC).", "Together these used 11 vCPU-minutes."]}}